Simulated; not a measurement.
{"fragment": "CHCHCH", "formula": "C3H3", "face": "Cu(111)", "about": "Part of a network of reactions for the thermal atomic layer deposition of Cu on itself. The slab was cut from the crystal at rev-vdW-DF2's lattice (a = 3.608 Å), and is 6.2 Å thick, with its lowest 50% of atoms held. In rev-vdW-DF2's tests of this slab with Cl, CO and an adatom, a finer k-mesh than the energies' moved an energy of adsorption by up to 0.02 eV (1.4%), a wider cell (where the site was the same) by 0.03 eV (2.2%), and more held layers by 0.04 eV (3.0%), where the percentages are of those energies' mean size.", "method": "Plane-wave PAW DFT. rev-vdW-DF2 made the structures and vibrations, from starts that learned potentials proposed, and r²SCAN+rVV10, optB88-vdW and RPBE are single points on those structures. optB88-vdW is close kin to rev-vdW-DF2, so their agreement shows little, and RPBE has no dispersion, so it binds large fragments too weakly. A star marks what is adsorbed. Each fragment is alone in its cell on a clean face, where a film that grows is crowded and rough. Energies are electronic, with no zero-point energy unless they say so. The slab is Cu64, with its lowest 32 atoms held, in a cell of 0.90 nm² by 22.5 Å, with a dipole correction. Its k-mesh is 2×2 shifted for structures and 4×4 shifted for energies, which are extrapolated from a Gaussian smearing of 0.2 eV. Each energy had a search for lower electronic states. rev-vdW-DF2's also tested for a magnet, and the other methods have spin only where it found one. Free molecules and solids were relaxed in rev-vdW-DF2 too, in cells and meshes of their own, and each method has one cutoff for them and the slab. Atoms count as bonded within 1.22 times the sum of their covalent radii plus 0.1 Å, and hollows of different stacking aren't told apart. Wavenumbers are with the slab held still, so by the reduced mass the stretch of a bond to one of its atoms is too low, by up to about half where that atom is much the lighter.", "search": "The learned potential PET-MAD relaxed 112 starts, which were made by docking it at random sites. It then tried 64 changes to the lowest. Another learned potential relaxed 144 more starts. DFT relaxed 2 of the proposed structures.", "known_errors": ["Against 9 binding energies of H, O and small molecules on Ru, Rh and Ir, derived from measurements, the mean absolute error was 0.33 eV (29% of the mean size) in rev-vdW-DF2, 0.49 (43%) in r²SCAN+rVV10, 0.33 (29%) in optB88-vdW and 0.29 (25%) in RPBE. In rev-vdW-DF2, all of them were too strong. RPBE's error is mostly that of NH₃ and two alkanes, which it binds too weakly or not at all. In rev-vdW-DF2, 7 differences between them of over 0.2 eV (0.61 on average) were 25% off, and 100% had the right sign. So rev-vdW-DF2 missed our pass mark (0.2 eV and 25%, with differences under 50% off and 85% right in sign). Trends between faces are barely tested. No measured case had a halogen, a precursor or a large ligand, or was on Mo or a compound.", "A random 75 early fragments were searched again, about three times as hard and from another seed. In rev-vdW-DF2 that found a state over 0.1 eV lower (3% of a mean formation energy) in 6 of them, by at most 0.8 eV. The larger ones among them had had about 50 to 65 starts on PET-MAD, where later ones have 112."], "first_starts_that_became_something_else_on_PET-MAD": {"cyclo[CHCHCH]*": 5}, "formation_energy_eV": {"reaction": "3 CH4(g) → CHCHCH* + 4.5 H2(g)", "rev-vdW-DF2": 4.49, "r²SCAN+rVV10": 4.55, "optB88-vdW": 4.53, "RPBE": 5.6, "range": "1.11 eV, 23% of their mean size (0.06 eV without RPBE)", "signs": "agree"}, "in_rev-vdW-DF2": {"bonded": "C to 3 Cu (×2); C to 1 Cu", "bonds_to_the_slab_Å": {"C1–Cu(s)": [1.97, 2.16, 2.21], "C3–Cu(s)": [2.19], "C5–Cu(s)": [1.96, 2.19, 2.21]}, "own_bonds_Å": {"C1–H2": 1.1, "C1–C3": 1.42, "C3–H4": 1.1, "C3–C5": 1.42, "C5–H6": 1.1}, "bader_charge_e": -0.79, "bader_charges_e": {"C1": -0.41, "H2": 0.03, "C3": -0.06, "H4": 0.03, "C5": -0.41, "H6": 0.03}, "work_function_eV": {"clean": 5.02, "with_it": 4.6}, "d_band_centre_of_the_bonded_atoms_when_clean_eV": -2.44, "largest_move_of_a_slab_atom_Å": 0.18, "wavenumbers_cm-1": "141 205 212 310 366 408 598 686 719 917 1015 1084 1177 1233 1338 2926 2933 2966", "poses_and_their_eV_above_it_on_the_structures_mesh": [["C to 3 Cu (×2); C to 1 Cu", 0.0], ["C to 3 Cu (×2); C to 1 Cu", 0.05]], "structure_Å": "C1 0.00 0.00 1.53; H2 0.84 0.28 2.19; C3 -1.27 0.27 2.12; H4 -1.27 0.79 3.09; C5 -2.53 -0.04 1.53; H6 -3.37 0.23 2.19; Cu(s) 0.06 -1.32 0.07; Cu(s) -1.29 1.09 0.10; Cu(s) 1.25 0.94 0.04; Cu(s) -2.61 -1.32 0.06; Cu(s) -3.81 0.94 0.05"}, "run_times": ["a search for a fragment's poses with the learned potential PET-MAD (70 atoms): 392 s on 16 vCPUs (Intel Xeon).", "relaxations with a learned potential, and not DFT (70 atoms): 14 s on one shared H100.", "rev-vdW-DF2 relaxation of a slab, 3 runs (64 to 70 atoms): 33 to 303 s each on 16 vCPUs (AMD EPYC, Intel Xeon).", "rev-vdW-DF2 single point on a slab, with a search for lower electronic states, 3 runs (64 to 70 atoms): 61 to 437 s each on 16 vCPUs (AMD EPYC, Intel Xeon).", "r²SCAN+rVV10 single point on a slab, with a search for lower electronic states, 2 runs (64 to 70 atoms): 156 to 702 s each on 16 vCPUs (AMD EPYC, Intel Xeon).", "optB88-vdW single point on a slab, with a search for lower electronic states, 2 runs (64 to 70 atoms): 51 to 83 s each on 16 vCPUs (AMD EPYC, Intel Xeon).", "RPBE single point on a slab, with a search for lower electronic states, 2 runs (64 to 70 atoms): 42 to 51 s each on 16 vCPUs (AMD EPYC).", "rev-vdW-DF2 force constants of an adsorbate by finite differences in the DFT code (70 atoms): 2,360 s on 16 vCPUs (Intel Xeon)."]}